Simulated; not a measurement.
{"formula": "CsK2Sb", "space_group": "Fm-3m", "property": "point defect", "of": {"defect": "Sr on K's site"}, "method": {"name": "r²SCAN+rVV10 supercell at one k-point, searched from several starting structures in PBEsol, corrected for its size, and set against HSE06's band edges", "program": "VASP 6.6.1, with our DFT code for the band edges and the permittivity, and pydefect 0.10.1 for the correction"}, "notes": ["Charges from +1 to −1 were calculated, in a supercell of 48 atoms whose images lie 12.1 Å apart. There, at one mean-value k-point, away from Γ, VASP relaxed ten defect structures with PBEsol, and then, with r²SCAN+rVV10, the best at each charge that the defect held. A relaxation stops, often at its first step in the second functional, once it is predicted to gain under 4 meV more in the first or 8 meV in the second, and that gain is counted. One that runs out of steps may have up to 50 meV left. The size correction (after Kumagai and Oba) uses a static permittivity of 13.3.", "Only the nearest neighbours are listed, so longer bonds may be left out.", "The remaining notes are on the crystal's structure and ground state.", "The gap in r²SCAN+rVV10 is typically 20 to 30% too narrow, by our tests.", "With spin–orbit coupling a gap in r²SCAN+rVV10 is usually too narrow, so it needn't be nearer the real one than the gap without."], "caution": "Some of these results are doubtful; see the notes after them.", "structure": {"cell": {"a": 8.547}, "sites": [["Cs", "4a", 0, 0, 0], ["K", "8c", 0.25, 0.25, 0.25], ["Sb", "4b", 0.5, 0.5, 0.5]], "relaxed_in": "r²SCAN+rVV10", "starting_structure": "a calculated one from the Materials Project"}, "values": {"host_band_gap_eV": 1.77, "stable_charges": [1, 0], "further_charges_may_be_stable": true, "transition_levels": [{"charges": "+1/0", "above_valence_band_eV": 1.76, "below_conduction_band_eV": 0.01, "kind": "shallow donor"}], "formation_energy_with_fermi_level_at_valence_band_top_eV": {"+1": -0.76, "0": 1.0}, "formation_energy_with_fermi_level_in_mid_gap_eV": 0.13, "growth_for_these_energies": {"favours_the_defect": "most", "chemical_potentials_from_elements_at_0_K_eV": {"Sr": -0.63, "K": 0.0}, "in_equilibrium_with": ["elemental K", "solid CsSrSb from OQMD"]}}, "ground_state": {"method": "r²SCAN+rVV10", "program": "our DFT code", "energy_above_hull_meV_per_atom": 0, "magnetic_order": "none"}, "notes_on_the_results": {"notes": ["Aligned by the mean electrostatic potential, HSE06's valence-band top lies 0.20 eV below r²SCAN+rVV10's, and its conduction-band bottom 0.12 eV below r²SCAN+rVV10's, whose gap is 1.69 eV with the supercell's settings. These values leave out spin–orbit coupling, which narrows the ground state's gap by 0.15 eV. Unless it is said below, a deep level stays put while those edges move, so its depth changes by that edge's shift.", "The level (+1/0) is shallow: no deeper state of its electron was found by a search that began in PBEsol, and a hydrogen-like model with a calculated band mass of 0.19 free-electron masses binds it by roughly 0.015 eV.", "At a charge of +1, it has 4 Sb at 3.46 to 3.55 Å, 4 Cs at 3.80 to 3.84 Å and 6 K at 4.26 to 4.31 Å, where K had 4 Cs at 3.70 Å, 4 Sb at 3.70 Å and 6 K at 4.27 Å.", "At a charge of −1 the extra electrons spread widely from each of the search's usual starting structures that settled in PBEsol, whose conduction band lies too low. So four distorted starting structures were relaxed again at a k-point where that band lies 0.41 eV higher. None gave a settled structure with those electrons localised in the gap. A DX centre isn't ruled out.", "With the Fermi level less than 0.76 eV above the valence-band top its energy is below zero, so it would form until it had pushed the Fermi level back."], "on_the_method": {"known_error": "Twenty donors' levels were 0.15 eV from measured ones on average, but the seven deeper than 0.1 eV were 0.4 off and the worst 1.4; formation energies were 0.5 eV off for Schottky and Frenkel pairs, nearly all in halides, and a like calculation of neutral oxygen vacancies was 0.8 eV off."}}, "run_times": {"this_property": ["Our DFT code, r²SCAN single point, 2 runs (4 atoms): 3 s (4×4×4 k-mesh) and 3 s (6×6×6 k-mesh) on 4 vCPUs (AMD EPYC).", "Our DFT code, r²SCAN single point with band energies, 2 runs (4 atoms, 4×4×4 k-mesh): 3 s (bands at 11 k-points) and 4 s (bands at 32 k-points) on 4 vCPUs (AMD EPYC).", "Our DFT code, HSE06 single point with band energies (4 atoms, 4×4×4 k-mesh, bands at 1 k-point): 14 s on 16 vCPUs (AMD EPYC).", "Our DFT code, r²SCAN single point with band energies (4 atoms, 5×5×5 k-mesh, bands at 4 k-points): 5 s on 4 vCPUs (AMD EPYC).", "Our DFT code, r²SCAN DFPT Γ-point phonons, permittivity and Born charges with their ground state (4 atoms, 5×5×5 k-mesh, further k-points of its own for the field's response): 35 s on 4 vCPUs (AMD EPYC).", "pydefect, finite-size charge corrections, 9 runs: 2 s each on 4 vCPUs (Intel Xeon), summing to 18 s.", "Its runs, timed or not, include those on the perfect crystal, and any on an element, but not those behind its hull of competing phases."]}}